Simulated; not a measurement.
{"formula": "Sb4(P2Se6)3", "space_group": "P2_1/c", "property": "surface energy and band edges", "of": {"face": "(1 0 -4)", "termination": "Se, with Se at 0.11 Å and Se at 0.26 Å beneath it as cut"}, "method": {"name": "r²SCAN+rVV10 on a slab, with HSE06 for the band edges that are marked so", "program": "dft", "known_error": "In our tests on ten faces, ionisation energies were on average 0.4 eV off in HSE06 and 0.8 in r²SCAN, and up to 1.1 and 1.7 too low (MgO), and seven faces' affinities 0.3 and 0.4 eV off on average, and up to 0.9 and 1.2; the surface energy is untested."}, "notes": ["The band edges are the crystal's own, and leave out the face's states in the gap.", "Layers, chains or molecules can stay where the learned potential left them, with forces under the limit, so the outer atoms' moves are unsure.", "The cut breaks 1.5 Sb–Se (2.65 Å) bonds per nm², besides 1.5 Sb–Se (3.33 Å) contacts, for the two new faces together.", "The slab is bare and stoichiometric. A learned potential (PET-OMat) chose its cut and starting positions, from which r²SCAN+rVV10 relaxed it, with its middle held. A reconstruction may have been missed.", "The values leave out spin–orbit coupling.", "The remaining notes are on the crystal's structure and ground state.", "The gap in r²SCAN+rVV10 is typically 20 to 30% too narrow, by our tests."], "caution": "Some of these results are doubtful; see the notes after them.", "values": {"surface_energy_J_per_m2": 0.28, "ionisation_energy_eV": 5.91, "electron_affinity_eV": 4.26, "ionisation_energy_hse06_eV": 6.16, "electron_affinity_hse06_eV": 4.09, "gap_at_face_eV": 1.5, "filled_surface_states_above_valence_top_eV": 0.15, "tensile_surface_stress_averaged_over_directions_N_per_m": 0.1, "outer_atoms_move_out_from_slab_middle_A": {"Se": -0.04}}, "structure": {"cell": {"a": 9.553, "b": 7.49, "c": 22.884, "beta": 113.64}, "sites": [["Sb", "4e", 0.0531, 0.0906, 0.343], ["Sb", "4e", 0.3896, 0.2129, 0.6422], ["P", "4e", 0.0752, 0.0704, 0.1439], ["P", "4e", 0.2472, 0.6491, 0.6856], ["P", "4e", 0.4229, 0.5477, 0.9513], ["Se", "4e", 0.1255, 0.1526, 0.0608], ["Se", "4e", 0.1483, 0.0537, 0.8811], ["Se", "4e", 0.1491, 0.2258, 0.7176], ["Se", "4e", 0.1578, 0.6498, 0.1077], ["Se", "4e", 0.1985, 0.5766, 0.9575], ["Se", "4e", 0.2242, 0.7487, 0.2698], ["Se", "4e", 0.4327, 0.1423, 0.3829], ["Se", "4e", 0.4739, 0.5356, 0.7025], ["Se", "4e", 0.4823, 0.1834, 0.053]], "relaxed_in": "r²SCAN+rVV10", "starting_structure": "a calculated one from the Materials Project", "slab": {"atoms": 168, "thickness_A": 16.8, "surface_cell": {"a": 7.49, "b": 35.82, "gamma": 90.0}}}, "ground_state": {"method": "r²SCAN+rVV10", "program": "dft", "energy_above_hull_meV_per_atom": 0, "magnetic_order": "none"}, "notes_on_the_results": {"notes": ["The gap at the face isn't converged with thickness: a thinner slab's is at most 1.11 eV."]}, "run_times": {"this_property": ["The learned potential PET-OMat, first guess at the structure, which DFT may not use (56 atoms): 22 s on 4 vCPUs (AMD EPYC).", "The learned potential PET-OMat, screening and relaxations of candidate slabs, 3 runs (at most 128 atoms): from 2.6 min (1 face) to 16 min (13 faces) on 16 vCPUs (AMD EPYC), summing to 23 min.", "r²SCAN+rVV10 relaxation in a fixed cell, 9 runs (cell with vacuum): from 39 s (56 atoms, 6 k-points, 6 steps) to 6.6 min (168 atoms, 10 k-points, 8 steps) on 16 vCPUs, summing to 26 min.", "r²SCAN+rVV10 single point, 15 runs: from 17 s (56 atoms, 15 k-points) to 15 min (168 atoms, 24 k-points, cell with vacuum) on 16 vCPUs, summing to 42 min.", "r²SCAN+rVV10 single point with band energies, 5 runs: from 13 s (56 atoms, 9 k-points, bands at 1 k-point) to 10 min (168 atoms, 8 k-points, bands at 10 k-points, cell with vacuum) on 16 vCPUs, summing to 21 min.", "HSE06 single point with band energies (56 atoms, 4 k-points, bands at 3 k-points): 81 s on 32 vCPUs (AMD EPYC).", "HSE06 single point, 2 runs (cell with vacuum): 2.3 min (56 atoms, 4 k-points) and 7.2 min (112 atoms, 2 k-points) on 16 vCPUs (AMD EPYC).", "HSE06 single point, out of memory (112 atoms, 3 k-points, cell with vacuum): 55 s on 16 vCPUs (AMD EPYC).", "Together these used 33 vCPU-hours.", "These runs were for 4 cuts of its faces together."]}}